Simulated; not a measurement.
{"formula": "BaSi6ON8", "space_group": "Imm2", "property": "surface energy and band edges", "of": {"face": "(1 0 1)", "terminations": ["half a plane of Ba, with 2 N at 0.79 Å beneath it as cut", "half a plane of Ba, with 2 N at 0.54 Å beneath it as cut"]}, "method": {"name": "r²SCAN on a slab, with HSE06 for the band edges that are marked so", "program": "dft", "known_error": "We haven't tested such a face's values against measurement."}, "notes": ["The cut leaves half of one plane on each side, and a face that ends in a whole plane can have very different values.", "The slab's two sides differ, so its energy and stress are their means, and any pair of numbers is in the order of the terminations.", "The slab is bare and stoichiometric. A learned potential (PET-OMat) chose its cut and starting positions, from which r²SCAN relaxed it, with its middle held. A reconstruction may have been missed.", "The remaining notes are on the crystal's structure and ground state.", "The gap in r²SCAN is typically 20 to 30% too narrow, by our tests."], "caution": "Some of these results are doubtful; see the notes after them.", "structure": {"cell": {"a": 8.12, "b": 9.717, "c": 4.841}, "sites": [["Ba", "2a", 0, 0, 0], ["Si", "4d", 0, 0.339, 0.4615], ["Si", "8e", 0.1959, 0.3406, 0.9653], ["O", "2b", 0, 0.5, 0.379], ["N", "4c", 0.2282, 0, 0.4356], ["N", "4d", 0, 0.3121, 0.8111], ["N", "8e", 0.1747, 0.2776, 0.3037]], "relaxed_in": "r²SCAN", "starting_structure": "a calculated one from the Materials Project", "slab": {"atoms": 160, "thickness_A": 20.8, "surface_cell": {"a": 6.78, "b": 13.56, "gamma": 88.4}}}, "values": {"mean_surface_energy_J_per_m2": 2.06, "ionisation_energy_eV": null, "electron_affinity_eV": null, "mean_tensile_surface_stress_averaged_over_directions_N_per_m": 0.1, "outer_atoms_move_out_from_slab_middle_A": [{"Ba": -0.61}, {"Ba": -0.15}]}, "ground_state": {"method": "r²SCAN", "program": "dft", "energy_above_hull_meV_per_atom": 0, "magnetic_order": "none"}, "notes_on_the_results": {"notes": ["Once relaxed, the slab seems to have an electric field inside, which tilts its levels from one face to the other. So its levels are unreliable, and aren't given as values.", "The slab has a gap of at most 0.5 eV, because its faces have states of their own or charge passes between them. Moments or a larger reconstruction could widen the gap and lower the energy.", "The surface stress isn't converged with thickness: a thinner slab gives 0.4 N/m.", "The cut breaks 10.9 Ba–N (2.81 to 3.38 Å) and 8.7 Si–N (1.76 to 1.78 Å) bonds per nm², besides 4.4 Ba–N (3.54 Å) contacts, for the two new faces together."]}, "run_times": {"this_property": ["The learned potential PET-OMat, first guess at the structure, which DFT may not use (16 atoms): 14 s on 4 vCPUs (AMD EPYC).", "The learned potential PET-OMat, screening and relaxations of candidate slabs, 3 runs (at most 128 atoms): from 3.4 min (1 face) to 11 min (12 faces) on 16 vCPUs, summing to 18 min.", "r²SCAN single point, 18 runs: from 13 s (64 atoms, 4 k-points, cell with vacuum) to 5.8 min (160 atoms, 32 k-points, cell with vacuum) on 16 vCPUs (AMD EPYC), summing to 19 min.", "r²SCAN single point, 7 runs: from 8 s (16 atoms, 54 k-points) to 29 s (32 atoms, 40 k-points) on 4 vCPUs (AMD EPYC), summing to 2.5 min.", "r²SCAN relaxation in a fixed cell, 8 runs (cell with vacuum): from 19 s (48 atoms, 8 k-points, 6 steps) to 2.3 min (160 atoms, 6 k-points, 7 steps) on 16 vCPUs (AMD EPYC), summing to 6.6 min.", "r²SCAN single point with band energies, 4 runs (cell with vacuum): from 76 s (96 atoms, 9 k-points, bands at 17 k-points) to 5.5 min (160 atoms, 15 k-points, bands at 17 k-points) on 16 vCPUs (AMD EPYC), summing to 9.4 min.", "r²SCAN single point with band energies, 2 runs (16 atoms, bands at 1 k-point): 8 s (32 k-points) and 8 s (45 k-points) on 4 vCPUs (AMD EPYC).", "HSE06 single point with band energies (16 atoms, 32 k-points, bands at 3 k-points): 14 s on 16 vCPUs (AMD EPYC).", "HSE06 single point, 4 runs (cell with vacuum): from 50 s (64 atoms, 4 k-points) to 3.8 min (96 atoms, 6 k-points) on 16 vCPUs (AMD EPYC), summing to 6.5 min.", "Together these used 16 vCPU-hours.", "These runs were for 5 cuts of its faces together."]}}